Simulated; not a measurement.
{"formula": "Sr(OH)Br", "space_group": "C2/m", "property": "dielectric response", "method": {"name": "r²SCAN perturbation theory, at 0 K", "program": "dft"}, "notes": ["Harmonic stretches of bonds to H lie several per cent above the real ones.", "Any group that turns in the real crystal, and would add to the static permittivity, is held here in one orientation.", "The indices and the reflectance, at normal incidence, hold well below the gap and above the vibrations, and the polarisability is by Clausius and Mossotti's relation. A single permittivity is a mean over directions, and the single index and the reflectance follow from the mean electronic permittivity. The principal indices are listed lowest first, and the birefringence is their spread.", "Tensors have x along a and y in the plane of a and b, and a Born tensor is that of the atom at its site's listed position, with a row for each direction of the field.", "The listed frequencies are harmonic, at Γ and transverse, with each degenerate set given once. Stability away from Γ wasn't calculated.", "The remaining notes are on the crystal's structure and ground state.", "The gap in r²SCAN is typically 20 to 30% too narrow, by our tests."], "structure": {"cell": {"a": 11.072, "b": 4.3, "c": 7.292, "beta": 106.85}, "sites": [["Sr", "4i", 0.1999, 0, 0.2733], ["O", "4i", 0.3503, 0, 0.5986], ["H", "4i", 0.4402, 0, 0.618], ["Br", "4i", 0.1072, 0, 0.8191]], "relaxed_in": "r²SCAN", "starting_structure": "a calculated one from the Materials Project"}, "values": {"static_permittivity": 6.58, "electronic_permittivity": 2.81, "ionic_permittivity": 3.77, "refractive_index": 1.68, "principal_refractive_indices": [1.664, 1.679, 1.682], "birefringence": 0.018, "reflectance_below_the_gap": 0.064, "electronic_polarisability_Å3_per_formula_unit": 7.45, "static_permittivity_tensor": [[5.7, 0, 0.12], [0, 7.79, 0], [0.12, 0, 6.25]], "electronic_permittivity_tensor": [[2.79, 0, 0.02], [0, 2.83, 0], [0.02, 0, 2.79]], "born_charges_e": [{"site": "Sr", "mean": 2.37, "tensor": [[2.29, 0, 0.01], [0, 2.46, 0], [0.01, 0, 2.37]]}, {"site": "O", "mean": -1.57, "tensor": [[-1.23, 0, -0.05], [0, -1.85, 0], [-0.06, 0, -1.63]]}, {"site": "H", "mean": 0.35, "tensor": [[0.21, 0, 0.07], [0, 0.47, 0], [0.06, 0, 0.37]]}, {"site": "Br", "mean": -1.15, "tensor": [[-1.27, 0, -0.03], [0, -1.07, 0], [-0.01, 0, -1.1]]}], "infrared_active_frequencies_cm-1": [81, 106, 117, 279, 296, 304, 517, 584, 3790], "permittivity_that_each_adds": [1.11, 0.76, 0.72, 0.24, 0.24, 0.37, 0.16, 0.18, 0.0], "other_optical_frequencies_cm-1": [58, 62, 94, 108, 119, 160, 243, 302, 318, 549, 612, 3788], "highest_polar_longitudinal_frequency_cm-1": 3793}, "ground_state": {"method": "r²SCAN", "program": "dft", "energy_above_hull_meV_per_atom": 0, "magnetic_order": "none"}, "notes_on_the_results": {"notes": ["Of the 3.77 that the ions add to the mean permittivity, 1.11 comes from the vibration at 81 cm⁻¹ (kinetic energy 57% Br and 38% Sr), 0.76 from that at 106 cm⁻¹ (56% Br and 40% Sr) and 0.72 from that at 117 cm⁻¹ (56% Br and 42% Sr). The polar vibrations' mean frequency, weighted by what each adds and taken over inverse squares, is 112 cm⁻¹.", "The lowest optical vibration's kinetic energy is 62% Sr and 32% Br, and the highest one's 94% H.", "The structure's symmetry forbids piezoelectricity."], "on_the_method": {"known_error": "In our tests against measurements, in r²SCAN, electronic permittivities of main-group and closed-shell compounds were typically 4% too high (65 crystals), and static ones under 20 were 4% off (85, mostly measured at room temperature), but no tested crystal was molecular or hydrogen-bonded."}}, "run_times": {"this_property": ["r²SCAN DFPT Γ-point phonons, permittivity and Born charges with their ground state (8 atoms, 72 k-points, further k-points of its own for the field's response): 16 s on 16 vCPUs (AMD EPYC)."]}}